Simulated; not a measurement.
{"formula": "Ti(N3)Cl3", "space_group": "P-1", "property": "orbital make-up of the electronic states", "method": {"name": "r²SCAN+rVV10, with Löwdin's projections of the states", "program": "our DFT code", "known_error": "In our tests on 61 crystals, our DFT code and VASP agreed within 0.05 eV on a centre and 1 point on a share nine times in ten, but another choice of orbitals often changes a share by 10 to 60% of itself, and typically moves a centre by 0.1 eV, or by 0.3 for an early metal's d and 0.7 for a metal's p."}, "notes": ["Our DFT code projects the states on free atoms' orbitals, made orthogonal by Löwdin's method, and our own script averages over energy, so counts and shares are approximate.", "A shell's centre is the mean energy of the middle 80% of its filled states, over all its element's atoms, and its marks are the means around their 10% and 90% points. Its count includes its share of the bonds, so a formally empty shell has one too.", "What a shell has below the lowest energy that is counted, as in the 2s bands of N, O and F, is left out, so its count can be short.", "Energies are from the valence-band top, and states are counted down to −12 eV. A shell may have gaps between its marks, so its centre is a mean and needn't be a level. Weight in a distant band can pull a mark far out, and the centre too.", "The shares of the highest filled and the lowest empty state are means over any states that are degenerate with them. Those within 0.3 eV can differ, since a flatter band nearby can outweigh that state.", "The rest of the states lies in shells that aren't named, such as most elements' outer s, or in no orbital, as between the atoms. Most metals' empty p shells aren't projected on, so their neighbours' counts and shares take in part of that weight.", "The remaining notes are on the crystal's structure and ground state.", "r²SCAN makes azides too stable beside N₂. So an azide can seem stable though the real one would release energy by giving off N₂.", "The gap in r²SCAN+rVV10 is typically 20 to 30% too narrow, by our tests."], "structure": {"cell": {"a": 5.783, "b": 6.569, "c": 7.461, "alpha": 87.66, "beta": 82.78, "gamma": 79.11}, "sites": [["Ti", "2i", 0.2184, 0.4309, 0.1362], ["N", "2i", 0.1102, 0.3852, 0.8783], ["N", "2i", 0.2136, 0.2529, 0.7697], ["N", "2i", 0.3107, 0.1323, 0.6702], ["Cl", "2i", 0.1189, 0.1445, 0.2554], ["Cl", "2i", 0.2617, 0.583, 0.3857], ["Cl", "2i", 0.3922, 0.7351, 0.9621]], "relaxed_in": "r²SCAN+rVV10", "starting_structure": "a measured one from the Crystallography Open Database"}, "values": {"filled_shells": {"Ti 3d": {"electrons_per_atom": 2.2, "centre_eV": -2.35, "lower_mark_eV": -5.2, "upper_mark_eV": -1.0}, "N 2p": {"electrons_per_atom": 3.1, "centre_eV": -4.47, "lower_mark_eV": -7.2, "upper_mark_eV": -0.3}, "Cl 3p": {"electrons_per_atom": 5.3, "centre_eV": -1.75, "lower_mark_eV": -3.1, "upper_mark_eV": -0.4}}, "shares_within_0.3_eV_of_the_valence_band_top_percent": {"N 2p": 56, "Cl 3p": 41, "Ti 3d": 2, "the rest": 1}, "shares_within_0.3_eV_of_the_conduction_band_bottom_percent": {"Ti 3d": 81, "Cl 3p": 13, "N 2p": 4, "the rest": 2}, "shares_of_the_highest_filled_state_percent": {"N 2p": 66, "Cl 3p": 32, "Ti 3d": 1, "the rest": 1}, "shares_of_the_lowest_empty_state_percent": {"Ti 3d": 85, "Cl 3p": 12, "the rest": 3}}, "ground_state": {"method": "r²SCAN+rVV10", "program": "our DFT code", "energy_above_hull_meV_per_atom": 268, "magnetic_order": "none"}, "run_times": {"this_property": ["Our DFT code, r²SCAN+rVV10 single point with density of states (14 atoms, 80 k-points, 720-point k-mesh for the density of states): 41 s on 16 vCPUs (AMD EPYC)."]}}